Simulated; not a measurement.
{"formula": "CoGe13Si17P", "space_group": "P1", "property": "Bader charges", "method": {"name": "r²SCAN, with Bader's analysis of the density", "program": "our DFT code", "known_error": "In our tests on over 100 crystals, our DFT code's and VASP's mean charges of an element differed by 0.01 e in the median, and by about 0.3 e at most, in perchlorates, where our DFT code's match a calculation with all the electrons."}, "notes": ["Sites are numbered by element in the order of the structure's list, and are given only where an element's atoms differ by 0.05 e or more.", "A Bader charge is not an oxidation state: in a salt it's usually smaller, and in an alloy it also counts how the atoms share the space.", "Our own script averages the atoms' charges, and gives any maximum of the density on a bond between two like atoms of a non-metal or metalloid to those atoms.", "The remaining notes are on the crystal's structure and ground state.", "r²SCAN puts the magnetic metals Cr, Fe and Co too low in energy beside many of their compounds, so one that has been made can seem unstable, most of all where that element is among its competing phases.", "r²SCAN can choose the wrong magnetic order, or give one to a crystal that really has none."], "caution": "The crystal's structure or ground state is in some doubt; see the notes after the results.", "values": {"mean_charges_e": {"Co": -0.07, "Ge": -0.17, "Si": 0.19, "P": -0.9}, "charges_of_unlike_sites_e": {"Ge1": -0.28, "Ge2": -0.18, "Ge3": -0.1, "Ge4": -0.1, "Ge5": -0.2, "Ge6": -0.1, "Ge7": -0.29, "Ge8": 0.07, "Ge9": -0.35, "Ge10": 0.07, "Ge11": -0.2, "Ge12": -0.29, "Ge13": -0.26, "Si1": 0.01, "Si2": 0.08, "Si3": 0.26, "Si4": 0.06, "Si5": 0.17, "Si6": 0.27, "Si7": 0.16, "Si8": 0.11, "Si9": 0.24, "Si10": 0.48, "Si11": 0.18, "Si12": 0.09, "Si13": 0.28, "Si14": 0.27, "Si15": 0.26, "Si16": 0.07, "Si17": 0.17}, "mean_basin_volumes_Å3": {"Co": 16.5, "Ge": 22.5, "Si": 19.7, "P": 24.0}}, "structure": {"cell": {"a": 6.779, "b": 10.288, "c": 10.273, "alpha": 81.1, "beta": 70.92, "gamma": 83.66}, "sites": [["Co", "1a", 0.0101, 0.002, -0.002], ["Ge", "1a", 0.0252, 0.5104, 0.495], ["Ge", "1a", 0.0255, 0.3794, 0.8814], ["Ge", "1a", 0.0322, 0.1222, 0.6344], ["Ge", "1a", 0.1369, 0.191, 0.0283], ["Ge", "1a", 0.1468, 0.085, 0.3896], ["Ge", "1a", 0.1548, 0.334, 0.6412], ["Ge", "1a", 0.5229, 0.695, 0.4372], ["Ge", "1a", 0.5199, 0.1913, 0.9436], ["Ge", "1a", 0.5266, 0.5694, 0.8128], ["Ge", "1a", 0.5297, 0.0668, 0.3071], ["Ge", "1a", 0.6506, 0.1418, 0.7036], ["Ge", "1a", 0.6537, 0.2777, 0.3253], ["Ge", "1a", 0.6555, 0.653, 0.1951], ["Si", "1a", 0.0282, 0.7558, 0.7456], ["Si", "1a", 0.0264, 0.8825, 0.3655], ["Si", "1a", 0.0278, 0.265, 0.2506], ["Si", "1a", 0.033, 0.6401, 0.1167], ["Si", "1a", 0.1479, 0.7145, 0.5115], ["Si", "1a", 0.1513, 0.8467, 0.1266], ["Si", "1a", 0.1507, 0.5865, 0.8886], ["Si", "1a", 0.1539, 0.4668, 0.2583], ["Si", "1a", 0.1555, 0.9466, 0.7797], ["Si", "1a", 0.5229, 0.8286, 0.056], ["Si", "1a", 0.5227, 0.4495, 0.1835], ["Si", "1a", 0.5244, 0.9393, 0.6845], ["Si", "1a", 0.5283, 0.3195, 0.5635], ["Si", "1a", 0.6508, 0.5203, 0.5772], ["Si", "1a", 0.651, 0.3955, 0.9566], ["Si", "1a", 0.6587, 0.7754, 0.8248], ["Si", "1a", 0.6578, 0.8956, 0.4509], ["P", "1a", 0.6629, 0.017, 0.0728]], "relaxed_in": "r²SCAN", "starting_structure": "a calculated one from the Open Quantum Materials Database"}, "ground_state": {"method": "r²SCAN", "program": "our DFT code", "energy_above_hull_meV_per_atom": 88, "magnetic_order": "antiferromagnetic"}, "notes_on_the_results": {"notes": ["The remaining notes are on the crystal's structure and ground state.", "Calculated moments can open a gap as narrow as this crystal's in one that is really a metal, as r²SCAN's do in TaSe₂, though a real gap may also be wider."]}, "run_times": {"this_property": ["Our DFT code, r²SCAN single point with Bader charges (64 atoms, 36 k-points, spin-polarised): 17 min on 16 vCPUs (Intel Xeon)."]}}